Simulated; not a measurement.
{"material": "amorphous SiO₂/largely crystalline HfO₂ with an oxide layer of 50% Ba and 50% Mg", "family": "dipole layers between amorphous silica and largely crystalline hafnia", "design": {"dopant": "Ba", "codopant": "Mg", "share": 50}, "added_cations_1e14_per_cm2": {"Ba": 3.63, "Mg": 3.63}, "method": "Learned potentials made this structure. NEP89 quenched the two films, and PET-MAD relaxed them, and then, with every mass set to 25 u, melted the middle of the stack at 5000 K, held it at 3200 K for 4.5 ps, cooled it to 1400 K in 9 ps and then to 100 K, and relaxed it. r²SCAN at 500 eV (PAW, Γ point, dipole correction) then relaxed it for up to 12 steps, towards 0.12 eV/Å. Atoms tagged 0 stayed where the potentials put them, and those tagged 2 moved as one body. The undoped stacks' and crystalline oxides' values were calculated beforehand in the DFT code, with the same PAW files. A threshold shift is the vacuum step of a blank, which is the same stack with a layer of HfO₂, less this stack's.", "check_against_measurements": "This method missed its check: for six elements, differences between mean shifts were 0.32 V off, where 0.25 was allowed and predicting no change gives 0.44. That supports a large change's direction, and not its size. The other quantities are unchecked. No measured shift was compared for Ba.", "limits": "There is no silicon channel, gate metal or fixed charge, and the layer was put at the interface by hand. The potentials have no explicit long-range electrostatics. PET-MAD's energies favour large dipoles more than r²SCAN's do, so it probably exaggerates differences between layers. The slab's free faces can set its gap. The melt's height is fixed by an assumed volume for each oxide, which the added thickness mostly repeats.", "note": "This is one small glass. Its step scatters from glass to glass by 0.6 to 1.2 V, depending on the layer, so only the mean of many is a prediction. A state's shares are as the DFT code divides it among the atoms, and another division would give other shares.", "zero_of_the_shifts": "The blank only adds HfO₂ to HfO₂, which should shift nothing, yet its vacuum step lies 0.26 ± 0.05 V from that of the stack with no layer, for an unknown cause. So the zero of these shifts is unsure by about that much, and those from the blank were mostly more negative than the measured ones.", "threshold_shift_of_all_cells_V": {"mean": -0.983, "standard_error": 0.074, "cells": 128, "mean_from_the_stack_with_no_layer": -0.718}, "r2SCAN": {"vacuum_step_hafnia_less_silica_eV": -0.625, "slab_gap_eV": 4.258, "highest_filled_state_shares": {"O": 0.95, "Si": 0.0, "Hf": 0.05, "Ba": 0.0, "Mg": 0.0}, "lowest_empty_state_shares": {"O": 0.58, "Si": 0.09, "Hf": 0.17, "Ba": 0.09, "Mg": 0.07}, "threshold_shift_V": -1.319, "largest_force_left_eV_per_angstrom": 0.09, "dopants": {"Ba": {"effective_coordination_number": 5.52, "oxygen_bond_angstrom": 2.673, "share_of_its_oxygens_on_Si": 0.37, "share_of_its_oxygens_on_Hf": 0.84}, "Mg": {"effective_coordination_number": 4.12, "oxygen_bond_angstrom": 2.004, "share_of_its_oxygens_on_Si": 0.33, "share_of_its_oxygens_on_Hf": 0.73}}, "Si_O_Si_bridges": 43, "oxygens_on_one_Si": 10, "O_O_bonds": 0}, "structure_from_the_learned_potentials": {"cell_angstrom": [10.5, 10.5, 29.0], "elements": "O O O O O Si Si O Si Si Si Si O O O O O O Si O O O Si O Si Si O Si Si O O O O O O Si O O O O Si O O O O Si Si Si O O O Si Si Si O O O O O O O Si O O O Si O O Si Si O O Hf Hf O Hf Hf O Hf O O O O O Hf O O O O Hf O O Hf Hf Hf Hf Hf O Hf O O Hf Hf O O O O O O O O Hf O O Hf O Hf O O O O O Hf O O Hf O O O O O Hf O O O O Hf O Hf O O O Hf O Ba Mg O O Ba Ba O O O Mg Mg Mg O O O Ba", "tags": "1110001010101101001111000100110001011100111010110101001111011100011100002121211222111211111221211111222121112222222222212111111221222111211212221111111111111111", "positions_angstrom": [[7.295, 0.707, 9.644], [1.041, 7.954, 9.468], [8.176, 0.331, 13.725], [3.056, 2.138, 5.286], [9.836, 2.84, 7.579], [6.588, 8.017, 8.536], [9.299, 4.295, 13.874], [6.633, 6.939, 7.332], [2.628, 8.226, 9.266], [5.746, 5.693, 6.844], [4.026, 5.86, 13.646], [9.728, 3.36, 6.025], [8.875, 9.365, 10.554], [4.303, 7.195, 12.759], [7.892, 8.933, 8.381], [3.77, 9.697, 12.785], [4.562, 0.267, 6.454], [6.863, 2.815, 7.519], [8.225, 7.83, 10.8], [2.312, 0.894, 11.375], [7.421, 2.077, 11.869], [6.779, 7.502, 10.055], [1.737, 2.535, 6.12], [1.404, 1.349, 7.196], [3.181, 6.99, 6.699], [0.365, 6.521, 9.841], [0.522, 5.616, 8.528], [4.098, 9.515, 7.32], [8.778, 1.471, 12.77], [3.701, 1.674, 13.444], [2.936, 9.624, 8.472], [5.341, 8.984, 8.209], [10.031, 4.957, 6.15], [10.108, 1.026, 11.915], [1.696, 6.51, 6.298], [0.935, 1.738, 11.219], [3.25, 8.255, 10.725], [1.755, 8.057, 13.105], [3.284, 7.019, 8.334], [5.412, 4.876, 8.205], [3.714, 0.674, 12.187], [0.558, 1.758, 9.661], [5.456, 5.096, 13.553], [1.871, 3.975, 6.888], [2.802, 4.956, 13.007], [6.883, 3.196, 5.924], [1.356, 4.757, 12.3], [3.87, 1.267, 15.045], [3.531, 8.483, 6.197], [0.227, 4.988, 13.457], [0.426, 2.668, 5.164], [3.133, 8.267, 12.346], [5.512, 3.273, 8.319], [0.095, 1.511, 8.152], [9.327, 6.77, 10.238], [8.078, 4.816, 12.981], [1.132, 5.778, 11.068], [1.184, 3.231, 11.77], [6.562, 4.777, 5.795], [5.085, 0.878, 11.306], [9.357, 2.7, 13.616], [8.469, 10.173, 9.171], [9.449, 0.382, 8.054], [4.343, 6.039, 6.119], [8.344, 2.953, 5.317], [6.387, 1.564, 10.647], [5.76, 2.855, 9.875], [7.964, 7.682, 12.35], [0.892, 5.282, 6.99], [4.426, 1.811, 6.077], [4.299, 2.592, 7.5], [5.72, 2.302, 5.229], [7.413, 1.85, 23.406], [9.129, 0.267, 18.154], [2.16, 0.707, 23.825], [0.634, 8.56, 19.516], [3.912, 1.857, 23.406], [10.435, 7.282, 16.123], [7.117, 0.872, 15.524], [2.157, 5.96, 23.833], [0.41, 3.11, 21.827], [9.16, 8.4, 23.775], [6.06, 1.762, 17.099], [7.235, 9.929, 17.288], [3.872, 3.344, 19.617], [5.665, 0.706, 23.829], [3.673, 6.362, 15.131], [4.238, 9.747, 17.988], [0.513, 9.87, 17.792], [7.336, 2.965, 19.772], [4.485, 4.32, 17.948], [0.408, 5.635, 22.019], [3.908, 7.11, 23.403], [1.519, 1.278, 17.407], [9.161, 9.768, 22.296], [5.716, 3.589, 16.351], [6.198, 5.616, 18.484], [5.798, 4.459, 20.185], [8.88, 6.274, 16.601], [9.069, 4.522, 15.454], [9.158, 5.958, 23.836], [0.409, 1.853, 23.406], [5.661, 9.771, 22.3], [5.416, 1.982, 19.747], [5.66, 5.962, 23.832], [0.939, 2.632, 16.198], [5.081, 7.143, 18.896], [2.169, 4.462, 20.097], [7.412, 0.385, 22.008], [5.659, 3.148, 23.78], [9.161, 3.145, 23.788], [2.159, 9.774, 22.297], [2.157, 8.401, 23.769], [0.409, 8.361, 21.816], [7.411, 7.107, 23.405], [0.409, 0.388, 22.01], [9.16, 4.517, 22.314], [7.419, 3.108, 21.827], [5.656, 8.403, 23.775], [6.237, 5.551, 16.465], [3.911, 8.362, 21.817], [2.181, 9.648, 20.241], [0.213, 4.903, 19.573], [2.272, 7.672, 18.59], [2.618, 0.501, 15.757], [5.81, 0.381, 18.576], [8.978, 4.214, 20.224], [7.415, 8.357, 21.819], [3.909, 5.634, 22.02], [8.866, 1.269, 16.376], [3.913, 0.388, 22.013], [5.66, 4.522, 22.311], [2.162, 3.148, 23.78], [9.21, 9.399, 19.823], [2.848, 2.066, 18.573], [10.264, 4.813, 17.686], [0.408, 7.109, 23.402], [7.367, 3.855, 17.972], [3.832, 8.553, 19.546], [9.159, 0.702, 23.826], [7.734, 1.098, 19.318], [7.412, 5.634, 22.019], [2.157, 4.521, 22.309], [3.912, 3.11, 21.823], [9.81, 8.573, 13.818], [7.51, 8.296, 19.799], [10.35, 6.77, 19.596], [7.876, 7.206, 15.107], [2.089, 4.761, 16.34], [2.168, 8.442, 16.05], [4.0, 2.787, 15.659], [10.295, 1.854, 18.466], [6.719, 2.703, 14.784], [9.624, 3.084, 16.848], [7.081, 6.397, 13.475], [6.564, 3.587, 13.082], [5.782, 9.502, 20.124], [7.783, 6.919, 18.3], [5.171, 0.25, 15.102], [5.659, 8.074, 16.121]]}, "structure_after_r2SCAN": {"cell_angstrom": [10.5, 10.5, 29.0], "elements": "O O O O O Si Si O Si Si Si Si O O O O O O Si O O O Si O Si Si O Si Si O O O O O O Si O O O O Si O O O O Si Si Si O O O Si Si Si O O O O O O O Si O O O Si O O Si Si O O Hf Hf O Hf Hf O Hf O O O O O Hf O O O O Hf O O Hf Hf Hf Hf Hf O Hf O O Hf Hf O O O O O O O O Hf O O Hf O Hf O O O O O Hf O O Hf O O O O O Hf O O O O Hf O Hf O O O Hf O Ba Mg O O Ba Ba O O O Mg Mg Mg O O O Ba", "tags": "1110001010101101001111000100110001011100111010110101001111011100011100002121211222111211111221211111222121112222222222212111111221222111211212221111111111111111", "positions_angstrom": [[7.338, 0.724, 9.667], [1.052, 7.97, 9.458], [8.325, 0.436, 13.746], [3.056, 2.138, 5.286], [9.836, 2.84, 7.579], [6.588, 8.017, 8.536], [9.449, 4.394, 13.895], [6.633, 6.939, 7.332], [2.64, 8.232, 9.275], [5.746, 5.693, 6.844], [4.13, 5.93, 13.633], [9.728, 3.36, 6.025], [8.912, 9.357, 10.54], [4.4, 7.254, 12.728], [7.892, 8.933, 8.381], [3.858, 9.754, 12.793], [4.562, 0.267, 6.454], [6.863, 2.815, 7.519], [8.246, 7.832, 10.81], [2.413, 0.974, 11.39], [7.532, 2.156, 11.863], [6.804, 7.501, 10.051], [1.737, 2.535, 6.12], [1.404, 1.349, 7.196], [3.181, 6.99, 6.699], [0.388, 6.533, 9.841], [0.522, 5.616, 8.528], [4.098, 9.515, 7.32], [8.901, 1.571, 12.773], [3.811, 1.742, 13.483], [2.936, 9.624, 8.472], [5.341, 8.984, 8.209], [10.031, 4.957, 6.15], [10.207, 1.09, 11.907], [1.696, 6.51, 6.298], [1.027, 1.799, 11.198], [3.283, 8.3, 10.72], [1.854, 8.116, 13.112], [3.284, 7.019, 8.334], [5.412, 4.876, 8.205], [3.803, 0.744, 12.227], [0.613, 1.773, 9.642], [5.566, 5.172, 13.584], [1.871, 3.975, 6.888], [2.94, 5.017, 12.935], [6.883, 3.196, 5.924], [1.474, 4.817, 12.279], [4.074, 1.384, 15.081], [3.531, 8.483, 6.197], [0.363, 5.076, 13.437], [0.426, 2.668, 5.164], [3.226, 8.324, 12.346], [5.512, 3.273, 8.319], [0.095, 1.511, 8.152], [9.351, 6.765, 10.254], [8.21, 4.921, 13.032], [1.219, 5.83, 11.04], [1.275, 3.304, 11.711], [6.562, 4.777, 5.795], [5.181, 0.934, 11.358], [9.508, 2.802, 13.595], [8.481, 10.168, 9.176], [9.449, 0.382, 8.054], [4.343, 6.039, 6.119], [8.344, 2.953, 5.317], [6.466, 1.614, 10.674], [5.795, 2.866, 9.867], [7.994, 7.733, 12.36], [0.892, 5.282, 6.99], [4.426, 1.811, 6.077], [4.299, 2.592, 7.5], [5.72, 2.302, 5.229], [7.66, 2.029, 23.449], [9.359, 0.439, 18.182], [2.407, 0.886, 23.868], [0.869, 8.742, 19.566], [4.159, 2.036, 23.449], [10.572, 7.466, 16.155], [7.338, 1.009, 15.572], [2.404, 6.14, 23.876], [0.657, 3.289, 21.87], [9.407, 8.579, 23.818], [6.3, 1.91, 17.133], [7.46, 10.086, 17.307], [4.111, 3.499, 19.681], [5.912, 0.886, 23.872], [3.772, 6.457, 15.11], [4.453, 9.953, 18.047], [0.732, 10.024, 17.829], [7.578, 3.154, 19.815], [4.726, 4.439, 17.991], [0.655, 5.815, 22.062], [4.155, 7.29, 23.446], [1.759, 1.418, 17.459], [9.408, 9.947, 22.34], [5.964, 3.724, 16.376], [6.388, 5.784, 18.501], [6.037, 4.652, 20.225], [9.071, 6.404, 16.637], [9.273, 4.646, 15.479], [9.405, 6.138, 23.879], [0.656, 2.032, 23.449], [5.908, 9.95, 22.344], [5.657, 2.15, 19.785], [5.907, 6.142, 23.876], [1.209, 2.794, 16.261], [5.214, 7.299, 18.791], [2.413, 4.651, 20.124], [7.66, 0.564, 22.051], [5.906, 3.328, 23.824], [9.408, 3.324, 23.832], [2.406, 9.953, 22.34], [2.404, 8.581, 23.812], [0.656, 8.541, 21.859], [7.658, 7.286, 23.448], [0.656, 0.568, 22.054], [9.407, 4.696, 22.357], [7.666, 3.287, 21.87], [5.903, 8.582, 23.818], [6.43, 5.704, 16.481], [4.158, 8.542, 21.86], [2.426, 9.823, 20.277], [0.446, 5.098, 19.623], [2.484, 7.849, 18.622], [2.838, 0.617, 15.817], [6.058, 0.547, 18.63], [9.221, 4.391, 20.261], [7.662, 8.536, 21.862], [4.156, 5.814, 22.063], [9.097, 1.436, 16.393], [4.16, 0.568, 22.056], [5.907, 4.702, 22.354], [2.409, 3.327, 23.824], [9.448, 9.591, 19.87], [3.062, 2.268, 18.613], [10.484, 4.988, 17.737], [0.655, 7.288, 23.446], [7.583, 4.028, 18.003], [4.064, 8.728, 19.578], [9.406, 0.881, 23.87], [7.975, 1.291, 19.339], [7.659, 5.814, 22.062], [2.404, 4.7, 22.353], [4.159, 3.289, 21.867], [9.912, 8.64, 13.774], [7.796, 8.453, 19.855], [10.556, 6.961, 19.64], [8.04, 7.326, 15.142], [2.428, 4.875, 16.57], [2.305, 8.564, 16.056], [4.241, 2.903, 15.679], [10.529, 2.01, 18.495], [6.945, 2.839, 14.807], [9.887, 3.237, 16.879], [7.197, 6.473, 13.571], [6.701, 3.69, 13.102], [6.031, 9.632, 20.15], [7.974, 7.08, 18.332], [5.386, 0.389, 15.121], [5.835, 8.242, 16.18]]}, "run_times": ["melt and quench of 2 cells with the learned potential PET-MAD, 64 runs (160 atoms): 2,010 to 4,848 s each on 4 vCPUs (AMD EPYC, Intel Xeon).", "r²SCAN relaxation, 128 runs (160 atoms): 110 to 1,041 s each on 16 vCPUs (AMD EPYC, Intel Xeon).", "HSE06 single point, 4 runs (160 atoms): 398 to 559 s each on 16 vCPUs (AMD EPYC)."]}